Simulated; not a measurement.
{"formula": "CoNiZnGa", "space_group": "F-43m", "property": "magnetic ground state among collinear orders", "method": {"name": "r²SCAN", "program": "dft", "known_error": "On metals of V to Ni other than oxides and halides in our tests, it told rightly whether a magnet has a net moment or is an antiferromagnet in 82 of 96, made strong magnets' net moments 14% too large on average, and gave moments to 13 of 22 that have no magnetic order. Its competing phases and elements may have used any of our builds. Put on one zero, their energies agreed within 0.13 meV per atom in nine of ten, but about one magnetic run in fifty ended in another state."}, "notes": ["The moments are spins alone, and a site's is that within a sphere whose radius is about 0.4 of its atom's shortest bond.", "r²SCAN puts the magnetic metals Cr, Fe and Co too low in energy beside many of their compounds, so one that has been made can seem unstable, most of all where that element is among its competing phases.", "Plain r²SCAN's moments in the antiferromagnetic metals that we tested were about right where the measured ones are large, but 1 to 2 μB too high where those are about 2 μB or less. Plain r²SCAN also gives moments, small or large, to many metals that have no magnetic order."], "caution": "Some of these results are doubtful; see the notes after them.", "structure": {"cell": {"a": 5.734}, "sites": [["Co", "4a", 0, 0, 0], ["Ni", "4b", 0.5, 0.5, 0.5], ["Zn", "4c", 0.25, 0.25, 0.25], ["Ga", "4d", 0.75, 0.75, 0.75]], "relaxed_in": "r²SCAN", "starting_structure": "a calculated one from the Open Quantum Materials Database"}, "values": {"magnetic_order": "antiferromagnetic", "kind_of_order_is_decided_in_this_method": true, "net_moment_μB_per_formula_unit": 0.0, "site_moments_μB": {"Co": [1.31, -1.31]}, "list_of_orders": [{"order": "the ground state's order (spins opposed in 2/3 of the Co–Co pairs at 4.05 Å and none at 5.73 Å)", "energy_meV_per_magnetic_atom": -93}, {"order": "spins opposed in 2/3 of the Co–Co pairs at 4.05 Å and 1/3 at 5.73 Å", "energy_meV_per_magnetic_atom": -61}, {"order": "parallel spins", "energy_meV_per_magnetic_atom": 0}, {"order": "spins opposed in half of the Co–Co pairs at 4.05 Å and all at 5.73 Å", "energy_meV_per_magnetic_atom": 84}]}, "ground_state": {"method": "r²SCAN", "program": "dft", "energy_above_hull_meV_per_atom": 8}, "notes_on_the_results": {"notes": ["By their coarse meshes of k-points, the list's energies can be several meV off.", "Spins are opposed in 2/3 of the Co–Co pairs at 4.05 Å and in none at 5.73 Å. The spins form alternating (100) layers, 2.9 Å apart.", "This is the lowest state found from five collinear starts. The list's distances and energies, per Co, are from rougher runs with fewer k-points, on the structure relaxed from parallel spins. With the full k-points, and relaxed only where that promised a gain, this state lies 92 meV per Co below parallel spins. Relaxing this order promised next to no gain, so its structure is the one to which the parallel start relaxed. The list leaves out the state without moments, which lies at +119."]}}